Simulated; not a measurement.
{"series": "The transition-metal-rich antiphase boundary on (1 1 1), with the vector 1/2[1 0 0], in fluorite conductors", "what_changes": "the conductor", "about": "These values are gathered from the members' own records, and the series may have further members that aren't given here. A pair of members is compared in the methods that have both. The methods disagree on it if two put it in opposite orders, each by more than any stated margin, and it's otherwise too close to tell if one is within that margin. Signs are counted likewise. A percentage is null where the mean size is within the margin. Agreement between methods doesn't show that they're right.", "quantities": [{"quantity": "the specific resistance at 300 K, in fΩ m²", "methods_and_checks": ["Plane-wave DFT, of a sharp fault that r²SCAN relaxed. A resistance is from the Landauer transmission, and leaves out the perfect crystals' ballistic one. We found no usable measurement of the resistance of a boundary or fault in such a compound. On elemental metals' clean boundaries this method missed its lab check, as in earlier studies, since real polycrystals resisted up to several times as much. These energies haven't been compared with measurements."], "members": [{"member": "AuAl2 (fluorite)", "r²SCAN": 0.954, "PBEsol": 0.855, "LAK": 0.994, "PBEsol+SOC": 1.12}, {"member": "CoSi2 (fluorite)", "r²SCAN": 1.48, "PBEsol": 1.45, "LAK": 1.51}, {"member": "NiSi2 (fluorite)", "r²SCAN": 0.494, "PBEsol": 0.453, "LAK": 0.537}, {"member": "PtAl2 (fluorite)", "r²SCAN": 0.817, "PBEsol": 0.742, "LAK": 0.862, "PBEsol+SOC": 0.905}], "agreement": {"margin": 0.05, "all methods": {"on_each_member's_sign": {"agree": 4, "disagree": 0}, "on_each_pair's_order": {"agree": 6, "disagree": 0}}, "PBEsol against r²SCAN": {"on_each_member's_sign": {"agree": 4, "disagree": 0}, "on_each_pair's_order": {"agree": 6, "disagree": 0}, "mean_difference": -0.0612, "mean_absolute_difference_as_percent_of_the_mean_size": 6.5, "mean_absolute_difference_in_changes_between_members_as_percent_of_their_mean_size": 7.8}, "LAK against r²SCAN": {"on_each_member's_sign": {"agree": 4, "disagree": 0}, "on_each_pair's_order": {"agree": 6, "disagree": 0}, "mean_difference": 0.0395, "mean_absolute_difference_as_percent_of_the_mean_size": 4.2, "mean_absolute_difference_in_changes_between_members_as_percent_of_their_mean_size": 1.6}, "PBEsol+SOC against r²SCAN": {"on_each_member's_sign": {"agree": 2, "disagree": 0}, "on_each_pair's_order": {"agree": 1, "disagree": 0}, "mean_difference": 0.127, "mean_absolute_difference_as_percent_of_the_mean_size": 14.3, "mean_absolute_difference_in_changes_between_members_as_percent_of_their_mean_size": 56.9}}}]}